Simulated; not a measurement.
{"formula": "SrAgBi", "space_group": "P6_3/mmc", "property": "relaxed structure and formation energy", "method": {"name": "r²SCAN+rVV10", "program": "dft", "known_error": "On compounds with a large volume per atom in our tests, it missed measured formation enthalpies by 0.06 eV per atom and volumes by 1.7% on average."}, "notes": ["A learned potential took the relaxation's first steps, and DFT finished it. No distortion of lower symmetry was looked for, except any that an order of spins or orbitals brings, so the crystal may be unstable against one.", "The values with spin–orbit coupling rest on a further run, with no atom moved. All the others leave it out. In our tests on four compounds of Pb, formation energies lay 0.12 eV per atom below measured enthalpies on average without the coupling, and 0.03 below with it.", "The hull is built from a list of measured and predicted phases of these elements, in the same method. Most of those were relaxed by a learned potential and then loosely by DFT, which in a few left the potential's cell as it was.", "In our tests the cohesive energies of 22 transition metals missed by 0.4 eV per atom on average, and a compound carries its elements' errors in proportion.", "Without spin–orbit coupling, which lowers free atoms of Tl, Pb, Bi and Po, the cohesive energy is too high."], "caution": "Some of these results are doubtful; see the notes after them.", "values": {"formation_energy_eV_per_atom": -0.714, "energy_above_hull_meV_per_atom": 0, "cohesive_energy_eV_per_atom": 3.27, "band_gap_eV": 0.0, "states_at_fermi_level_per_eV_per_atom": 0.01, "unenhanced_sommerfeld_coefficient_mJ_per_K2_per_mol_of_atoms": 0.02, "density_g_per_cm3": 7.58, "volume_Å3_per_atom": 29.54, "magnetic_order": "none", "formation_energy_with_spin_orbit_eV_per_atom": -0.693, "band_gap_with_spin_orbit_eV": 0.0, "states_at_fermi_level_with_spin_orbit_per_eV_per_atom": 0.02, "dimensions_of_bonding": 3, "is_polar": false, "nearest_neighbours_Å": {"Ag–Bi": 2.82, "Sr–Ag": 3.54}, "neighbours": {"Sr": "6 Ag at 3.54 Å and 6 Bi at 3.54 Å", "Ag": "3 Bi at 2.82 Å and 6 Sr at 3.54 Å", "Bi": "3 Ag at 2.82 Å and 6 Sr at 3.54 Å"}, "lowest_mixture_of_other_formulas": [{"formula": "Sr11Bi10", "space_group": "I4/mmm", "share_of_atoms": 0.538, "formation_energy_eV_per_atom": -1.06, "structure_is_from": "the Materials Project"}, {"formula": "Ag", "share_of_atoms": 0.333}, {"formula": "Sr2Bi3", "space_group": "Pnna", "share_of_atoms": 0.128, "formation_energy_eV_per_atom": -0.855, "structure_is_from": "the Materials Project"}], "energy_above_that_mixture_meV_per_atom": -33}, "measured": ["Measured at an unlisted temperature: a = 4.876 Å and c = 8.480 Å (Merlo et al., Journal of the Less Common Metals, 1990; COD 1509243). The relaxed volume is 1.5% larger.", "Measured: volume 29.10 Å³/atom (diffraction)."], "structure": {"cell": {"a": 4.879, "c": 8.597}, "sites": [["Sr", "2a", 0, 0, 0], ["Ag", "2c", "1/3", "2/3", 0.25], ["Bi", "2d", "1/3", "2/3", 0.75]], "relaxed_in": "r²SCAN+rVV10", "before_relaxation": {"source": "a measured one from the Crystallography Open Database", "space_group": "P6_3/mmc", "cell": {"a": 4.876, "c": 8.48}, "sites": [["Sr", "2a", 0, 0, 0], ["Ag", "2c", "1/3", "2/3", 0.25], ["Bi", "2d", "1/3", "2/3", 0.75]]}}, "notes_on_the_results": {"notes": ["The states at the Fermi level are averaged over about 0.1 eV. The mesh of k-points doesn't resolve so few, so they and the Sommerfeld coefficient are only rough.", "The formation energy is relative to fcc Sr (ferromagnetic in r²SCAN+rVV10, unlike the real metal; the moments lower it by about 8 meV per atom), fcc Ag and rhombohedral Bi.", "Another structure of this formula, one built by analogy with a form of CaAgBi, in space group P6_3mc, is level with the crystal, and has nearly the same volume.", "The relaxed crystal is itself among the listed phases, one from the Materials Project, and the Materials Project or the COD lists a sample in its space group.", "No lower state came from starting with parallel spins.", "It has no gap, as the valence and conduction bands overlap, by at least 0.09 eV.", "With spin–orbit coupling it has no gap, as the valence and conduction bands overlap by at least 0.04 eV. Without it there is none, as they overlap by at least 0.09 eV. The two overlaps come from different k-points, so a change in them needn't all be the coupling's.", "Its bands, in r²SCAN+rVV10, touch or overlap only slightly, and that functional can close a real gap."]}, "run_times": {"relaxation_and_ground_state": ["r²SCAN+rVV10 single point, 5 runs (6 atoms): from 3 s (196 k-points, light settings) to 35 s (196 k-points, spin-polarised, light settings) on 4 vCPUs, summing to 79 s.", "r²SCAN+rVV10 relaxation (6 atoms, 320 k-points, 5 steps): 9 s on 16 vCPUs (AMD EPYC).", "r²SCAN+rVV10 single point with band energies, 2 runs (6 atoms, 320 k-points): 4 s (bands at 128 k-points) and 7 s (bands at 349 k-points) on 16 vCPUs (AMD EPYC).", "r²SCAN+rVV10 single point with band energies, 2 runs (6 atoms, 320 k-points): 15 s (bands at 6 k-points) and 20 s (bands at 9 k-points) on 4 vCPUs (Intel Xeon).", "r²SCAN+rVV10 single point with density of states (6 atoms, 144 k-points, 1,152-point k-mesh for the density of states): 24 s on 4 vCPUs (AMD EPYC).", "r²SCAN+rVV10+SOC single point with density of states (6 atoms, 144 k-points, 1,152-point k-mesh for the density of states): 90 s on 16 vCPUs (Intel Xeon).", "r²SCAN+rVV10+SOC single point with band energies (6 atoms, 144 k-points, bands at 9 k-points): 11 s on 16 vCPUs (AMD EPYC).", "Together these used 41 vCPU-minutes."]}}